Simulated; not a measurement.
{"material": "MgSe₀.₈₁₂₅Te₀.₁₈₇₅/In₀.₉₃₇₅Al₀.₀₆₂₅As₀.₉₃₇₅P₀.₀₆₂₅ on ZnSe₀.₃₁₂₅Te₀.₆₈₇₅(110)", "family": "junctions between semiconductors of different families", "design": {"substrate": "ZnSe0.3125Te0.6875", "face": "110", "first": "MgSe0.8125Te0.1875", "second": "In0.9375Al0.0625As0.9375P0.0625"}, "junction": "MgSe₀.₈₁₂₅Te₀.₁₈₇₅/In₀.₉₃₇₅Al₀.₀₆₂₅As₀.₉₃₇₅P₀.₀₆₂₅ on ZnSe₀.₃₁₂₅Te₀.₆₈₇₅(110)", "substrate": "ZnSe0.3125Te0.6875", "face": "110", "method": "VASP. Each layer is strained to the substrate's lattice and relaxed in r²SCAN+rVV10. Its band edges are HSE06's, plus the shift that spin–orbit coupling gives the valence edge in r²SCAN. A superlattice of the two, relaxed in r²SCAN, lines them up. An alloy's conduction edge is the centre of its lowest unfolded valley. Its valence edge comes from the centre of its cell's three top levels, split again by the standard three-band formula, with its parents' calculated splitting under this strain and the cell's own strength of spin–orbit coupling.", "check_against_measurements": {"summary": "Against 14 measured junctions between families, the barrier for holes missed by 0.38 eV on average and by up to 0.75. Ten have germanium or its tin alloy as one side, six of them from one laboratory, and all ten steps came out too large in size. Only two join a III–V to a II–VI, and both came out about 0.2 eV too small. The other two, with silicon and copper chloride, came out 0.6 eV too small, and silicon-rich layers were left out of these rules after that was seen. Ten were measured on (001), where the offset depends on the interface's make-up, and all were calculated on (110). Barriers for electrons missed by 0.34 on average, their changes were no better than predicting none, and the gaps weren't scored.", "properties": {"barrier for holes": {"bar": "missed, with values 0.38 eV off on average against a bar of 0.34, though its error in a change is 0.17 where predicting no change has 0.49", "least_change_taken_as_resolved": "0.65 eV"}}, "failed": {"barrier for electrons": "an error in a change of 0.34 eV, against a bar of 0.17 and 0.33 for predicting no change"}}, "limits": "The atoms are at rest and the interfaces abrupt. Each layer is taken as coherent and uniform, whether or not it could be grown so. This method's gaps are mostly too small, by up to about 0.3 eV in cubic III–V compounds, 0.5 in cubic II–VI ones and 0.9 in ZnO, so it can close a narrow gap that is really open. Real interfaces between families mix and dope each other, which is left out. Against the centre of the top levels in cells of 256 atoms, in r²SCAN without spin–orbit coupling, an alloy's valence edge was mostly within 0.04 eV, but up to 0.12 too low in alloys of very unlike anions, whose highest, partly localised level lay up to 0.18 above it. The small cell also mixes the valleys, so the conduction edge can lie 0.3 eV above the cell's lowest level, and is then uncertain by about 0.1.", "definition": "A barrier is the step in energy that a carrier meets in passing from the first layer into the second, as the mean of the superlattice's two interfaces. For electrons it is the second layer's conduction edge less the first's, and for holes the first layer's valence edge less the second's.", "barriers_eV": {"HSE06": {"electrons": -1.124, "holes": -1.392}, "HSE06 with spin–orbit coupling": {"electrons": -1.124, "holes": -1.327}}, "alignment_as_calculated": "of type I, with both carriers in the second layer", "first_layer": {"material": "MgSe0.8125Te0.1875", "cell": "one special quasirandom structure of 32 atoms", "unstrained_a_by_Vegards_law_A": 6.031, "mean_strain_in_plane_percent": -1.36, "strain_along_growth_axis_percent": 1.23, "mean_tensile_stress_in_plane_GPa": -0.9, "mean_bond_lengths_A": {"Mg–Se": 2.569, "Mg–Te": 2.739}, "band_gap_eV": {"HSE06": 3.146, "HSE06 with spin–orbit coupling": 2.998}, "HSE06_valleys_above_conduction_edge_eV": {"Γ": [0.0], "X": [0.6, 0.6, 0.53], "Δ": [0.77, 0.77, 0.72], "L": [1.53, 1.53, 1.41, 1.41]}, "splitting_of_top_two_valence_bands_from_its_parents_under_this_strain_eV": 0.085, "small_cells_own_highest_level_above_the_valence_edge_eV": 0.264, "structure_before_relaxing": {"cell_A": [[8.413, 0.0, 0.0], [0.0, 11.898, 0.0], [0.0, 0.0, 8.599]], "symbols": ["Mg", "Se", "Mg", "Se", "Mg", "Se", "Mg", "Se", "Mg", "Se", "Mg", "Se", "Mg", "Se", "Mg", "Te", "Mg", "Se", "Mg", "Se", "Mg", "Se", "Mg", "Te", "Mg", "Se", "Mg", "Se", "Mg", "Se", "Mg", "Te"], "positions_A": [[0.0, 0.0, 1.075], [0.0, 1.487, 3.225], [2.103, 2.974, 3.225], [2.103, 4.462, 1.075], [0.0, 0.0, 5.375], [0.0, 1.487, 7.525], [2.103, 2.974, 7.525], [2.103, 4.462, 5.375], [0.0, 5.949, 1.075], [0.0, 7.436, 3.225], [2.103, 8.924, 3.225], [2.103, 10.411, 1.075], [0.0, 5.949, 5.375], [0.0, 7.436, 7.525], [2.103, 8.924, 7.525], [2.103, 10.411, 5.375], [4.207, 0.0, 1.075], [4.207, 1.487, 3.225], [6.31, 2.974, 3.225], [6.31, 4.462, 1.075], [4.207, 0.0, 5.375], [4.207, 1.487, 7.525], [6.31, 2.974, 7.525], [6.31, 4.462, 5.375], [4.207, 5.949, 1.075], [4.207, 7.436, 3.225], [6.31, 8.924, 3.225], [6.31, 10.411, 1.075], [4.207, 5.949, 5.375], [4.207, 7.436, 7.525], [6.31, 8.924, 7.525], [6.31, 10.411, 5.375]]}, "structure_after_relaxing": {"cell_A": [[8.413, 0.0, 0.0], [0.0, 11.898, 0.0], [0.0, 0.0, 8.634]], "symbols": ["Mg", "Se", "Mg", "Se", "Mg", "Se", "Mg", "Se", "Mg", "Se", "Mg", "Se", "Mg", "Se", "Mg", "Te", "Mg", "Se", "Mg", "Se", "Mg", "Se", "Mg", "Te", "Mg", "Se", "Mg", "Se", "Mg", "Se", "Mg", "Te"], "positions_A": [[0.011, -0.022, 1.089], [0.031, 1.504, 3.169], [2.104, 3.025, 3.21], [2.105, 4.456, 1.08], [0.001, 0.232, 5.406], [0.031, 1.505, 7.635], [2.104, 3.026, 7.582], [2.105, 4.433, 5.397], [0.009, 5.918, 1.09], [0.013, 7.385, 3.194], [2.104, 8.86, 3.097], [2.104, 10.399, 1.068], [0.104, 6.041, 5.406], [0.013, 7.384, 7.61], [2.105, 8.862, 7.668], [2.099, 10.386, 5.384], [4.195, -0.023, 1.089], [4.177, 1.507, 3.167], [6.311, 2.913, 3.093], [6.312, 4.464, 1.068], [4.19, 0.241, 5.406], [4.177, 1.507, 7.637], [6.312, 2.914, 7.673], [6.312, 4.423, 5.384], [4.201, 5.918, 1.09], [4.196, 7.385, 3.194], [6.31, 8.85, 3.123], [6.31, 10.4, 1.074], [4.106, 6.04, 5.406], [4.196, 7.384, 7.61], [6.311, 8.851, 7.657], [6.301, 10.405, 5.39]]}}, "second_layer": {"material": "In0.9375Al0.0625As0.9375P0.0625", "cell": "one special quasirandom structure of 32 atoms", "unstrained_a_by_Vegards_law_A": 6.047, "mean_strain_in_plane_percent": -1.62, "strain_along_growth_axis_percent": 1.2, "mean_tensile_stress_in_plane_GPa": -1.9, "mean_bond_lengths_A": {"Al–As": 2.465, "In–As": 2.615, "In–P": 2.546}, "band_gap_eV": {"HSE06": 0.63, "HSE06 with spin–orbit coupling": 0.548}, "HSE06_valleys_above_conduction_edge_eV": {"Γ": [0.0], "L": [1.15, 1.15, 0.9, 0.89], "X": [1.43, 1.43, 1.26], "Δ": [1.5, 1.5, 1.34]}, "splitting_of_top_two_valence_bands_from_its_parents_under_this_strain_eV": 0.102, "small_cells_own_highest_level_above_the_valence_edge_eV": -0.004, "structure_before_relaxing": {"cell_A": [[8.413, 0.0, 0.0], [0.0, 11.898, 0.0], [0.0, 0.0, 8.636]], "symbols": ["In", "As", "In", "As", "In", "As", "In", "As", "In", "As", "In", "As", "In", "As", "In", "As", "In", "As", "In", "As", "In", "As", "In", "As", "In", "As", "In", "As", "Al", "As", "In", "P"], "positions_A": [[0.0, 0.0, 1.08], [0.0, 1.487, 3.238], [2.103, 2.974, 3.238], [2.103, 4.462, 1.08], [0.0, 0.0, 5.398], [0.0, 1.487, 7.556], [2.103, 2.974, 7.556], [2.103, 4.462, 5.398], [0.0, 5.949, 1.08], [0.0, 7.436, 3.238], [2.103, 8.924, 3.238], [2.103, 10.411, 1.08], [0.0, 5.949, 5.398], [0.0, 7.436, 7.556], [2.103, 8.924, 7.556], [2.103, 10.411, 5.398], [4.207, 0.0, 1.08], [4.207, 1.487, 3.238], [6.31, 2.974, 3.238], [6.31, 4.462, 1.08], [4.207, 0.0, 5.398], [4.207, 1.487, 7.556], [6.31, 2.974, 7.556], [6.31, 4.462, 5.398], [4.207, 5.949, 1.08], [4.207, 7.436, 3.238], [6.31, 8.924, 3.238], [6.31, 10.411, 1.08], [4.207, 5.949, 5.398], [4.207, 7.436, 7.556], [6.31, 8.924, 7.556], [6.31, 10.411, 5.398]]}, "structure_after_relaxing": {"cell_A": [[8.413, 0.0, 0.0], [0.0, 11.898, 0.0], [0.0, 0.0, 8.654]], "symbols": ["In", "As", "In", "As", "In", "As", "In", "As", "In", "As", "In", "As", "In", "As", "In", "As", "In", "As", "In", "As", "In", "As", "In", "As", "In", "As", "In", "As", "Al", "As", "In", "P"], "positions_A": [[-0.004, 0.012, 1.082], [-0.006, 1.488, 3.262], [2.119, 3.007, 3.273], [2.104, 4.449, 1.082], [-0.044, -0.015, 5.409], [-0.006, 1.488, 7.555], [2.119, 3.007, 7.545], [2.204, 4.538, 5.409], [-0.006, 5.977, 1.082], [-0.01, 7.434, 3.251], [2.128, 8.91, 3.265], [2.113, 10.367, 1.082], [0.001, 5.962, 5.409], [-0.01, 7.434, 7.567], [2.128, 8.91, 7.553], [2.102, 10.402, 5.409], [4.21, 0.009, 1.082], [4.212, 1.46, 3.254], [6.294, 3.017, 3.267], [6.309, 4.449, 1.082], [4.248, -0.021, 5.409], [4.213, 1.46, 7.563], [6.294, 3.017, 7.551], [6.211, 4.539, 5.409], [4.212, 5.982, 1.082], [4.217, 7.341, 3.356], [6.286, 8.947, 3.307], [6.3, 10.359, 1.082], [4.208, 5.959, 5.409], [4.217, 7.341, 7.462], [6.286, 8.947, 7.511], [6.309, 10.398, 5.409]]}}, "superlattice_before_relaxing": {"cell_A": [[8.413, 0.0, 0.0], [0.0, 11.898, 0.0], [0.0, 0.0, 34.577]], "symbols": ["Mg", "Se", "Mg", "Se", "Mg", "Se", "Mg", "Se", "Mg", "Se", "Mg", "Se", "Mg", "Se", "Mg", "Te", "Mg", "Se", "Mg", "Se", "Mg", "Se", "Mg", "Te", "Mg", "Se", "Mg", "Se", "Mg", "Se", "Mg", "Te", "Mg", "Se", "Mg", "Se", "Mg", "Se", "Mg", "Se", "Mg", "Se", "Mg", "Se", "Mg", "Se", "Mg", "Te", "Mg", "Se", "Mg", "Se", "Mg", "Se", "Mg", "Te", "Mg", "Se", "Mg", "Se", "Mg", "Se", "Mg", "Te", "In", "As", "In", "As", "In", "As", "In", "As", "In", "As", "In", "As", "In", "As", "In", "As", "In", "As", "In", "As", "In", "As", "In", "As", "In", "As", "In", "As", "Al", "As", "In", "P", "In", "As", "In", "As", "In", "As", "In", "As", "In", "As", "In", "As", "In", "As", "In", "As", "In", "As", "In", "As", "In", "As", "In", "As", "In", "As", "In", "As", "Al", "As", "In", "P"], "positions_A": [[0.011, 11.876, 1.089], [0.031, 1.504, 3.169], [2.104, 3.025, 3.21], [2.105, 4.456, 1.08], [0.001, 0.232, 5.406], [0.031, 1.505, 7.635], [2.104, 3.026, 7.582], [2.105, 4.433, 5.397], [0.009, 5.918, 1.09], [0.013, 7.385, 3.194], [2.104, 8.86, 3.097], [2.104, 10.399, 1.068], [0.104, 6.041, 5.406], [0.013, 7.384, 7.61], [2.105, 8.862, 7.668], [2.099, 10.386, 5.384], [4.195, 11.875, 1.089], [4.177, 1.507, 3.167], [6.311, 2.913, 3.093], [6.312, 4.464, 1.068], [4.19, 0.241, 5.406], [4.177, 1.507, 7.637], [6.312, 2.914, 7.673], [6.312, 4.423, 5.384], [4.201, 5.918, 1.09], [4.196, 7.385, 3.194], [6.31, 8.85, 3.123], [6.31, 10.4, 1.074], [4.106, 6.04, 5.406], [4.196, 7.384, 7.61], [6.311, 8.851, 7.657], [6.301, 10.405, 5.39], [0.011, 11.876, 9.724], [0.031, 1.504, 11.803], [2.104, 3.025, 11.844], [2.105, 4.456, 9.714], [0.001, 0.232, 14.041], [0.031, 1.505, 16.269], [2.104, 3.026, 16.217], [2.105, 4.433, 14.031], [0.009, 5.918, 9.724], [0.013, 7.385, 11.829], [2.104, 8.86, 11.732], [2.104, 10.399, 9.702], [0.104, 6.041, 14.041], [0.013, 7.384, 16.244], [2.105, 8.862, 16.303], [2.099, 10.386, 14.018], [4.195, 11.875, 9.724], [4.177, 1.507, 11.801], [6.311, 2.913, 11.727], [6.312, 4.464, 9.702], [4.19, 0.241, 14.041], [4.177, 1.507, 16.272], [6.312, 2.914, 16.307], [6.312, 4.423, 14.018], [4.201, 5.918, 9.724], [4.196, 7.385, 11.829], [6.31, 8.85, 11.757], [6.31, 10.4, 9.709], [4.106, 6.04, 14.041], [4.196, 7.384, 16.244], [6.311, 8.851, 16.291], [6.301, 10.405, 14.025], [8.41, 0.012, 18.35], [8.407, 1.488, 20.531], [2.119, 3.007, 20.541], [2.104, 4.449, 18.35], [8.369, 11.883, 22.677], [8.407, 1.488, 24.824], [2.119, 3.007, 24.814], [2.204, 4.538, 22.677], [8.407, 5.977, 18.35], [8.404, 7.434, 20.52], [2.128, 8.91, 20.533], [2.113, 10.367, 18.35], [0.001, 5.962, 22.677], [8.404, 7.434, 24.835], [2.128, 8.91, 24.822], [2.102, 10.402, 22.678], [4.21, 0.009, 18.35], [4.212, 1.46, 20.523], [6.294, 3.017, 20.536], [6.309, 4.449, 18.35], [4.248, 11.877, 22.677], [4.213, 1.46, 24.832], [6.294, 3.017, 24.819], [6.211, 4.539, 22.678], [4.212, 5.982, 18.35], [4.217, 7.341, 20.624], [6.286, 8.947, 20.576], [6.3, 10.359, 18.351], [4.208, 5.959, 22.678], [4.217, 7.341, 24.731], [6.286, 8.947, 24.78], [6.309, 10.398, 22.678], [8.41, 0.012, 27.005], [8.407, 1.488, 29.185], [2.119, 3.007, 29.196], [2.104, 4.449, 27.005], [8.369, 11.883, 31.332], [8.407, 1.488, 33.478], [2.119, 3.007, 33.468], [2.204, 4.538, 31.332], [8.407, 5.977, 27.005], [8.404, 7.434, 29.174], [2.128, 8.91, 29.188], [2.113, 10.367, 27.005], [0.001, 5.962, 31.332], [8.404, 7.434, 33.489], [2.128, 8.91, 33.476], [2.102, 10.402, 31.332], [4.21, 0.009, 27.004], [4.212, 1.46, 29.177], [6.294, 3.017, 29.19], [6.309, 4.449, 27.005], [4.248, 11.877, 31.332], [4.213, 1.46, 33.486], [6.294, 3.017, 33.473], [6.211, 4.539, 31.332], [4.212, 5.982, 27.005], [4.217, 7.341, 29.279], [6.286, 8.947, 29.23], [6.3, 10.359, 27.005], [4.208, 5.959, 31.332], [4.217, 7.341, 33.385], [6.286, 8.947, 33.434], [6.309, 10.398, 31.332]]}, "superlattice_after_relaxing": {"cell_A": [[8.413, 0.0, 0.0], [0.0, 11.898, 0.0], [0.0, 0.0, 34.577]], "symbols": ["Mg", "Se", "Mg", "Se", "Mg", "Se", "Mg", "Se", "Mg", "Se", "Mg", "Se", "Mg", "Se", "Mg", "Te", "Mg", "Se", "Mg", "Se", "Mg", "Se", "Mg", "Te", "Mg", "Se", "Mg", "Se", "Mg", "Se", "Mg", "Te", "Mg", "Se", "Mg", "Se", "Mg", "Se", "Mg", "Se", "Mg", "Se", "Mg", "Se", "Mg", "Se", "Mg", "Te", "Mg", "Se", "Mg", "Se", "Mg", "Se", "Mg", "Te", "Mg", "Se", "Mg", "Se", "Mg", "Se", "Mg", "Te", "In", "As", "In", "As", "In", "As", "In", "As", "In", "As", "In", "As", "In", "As", "In", "As", "In", "As", "In", "As", "In", "As", "In", "As", "In", "As", "In", "As", "Al", "As", "In", "P", "In", "As", "In", "As", "In", "As", "In", "As", "In", "As", "In", "As", "In", "As", "In", "As", "In", "As", "In", "As", "In", "As", "In", "As", "In", "As", "In", "As", "Al", "As", "In", "P"], "positions_A": [[0.006, 11.844, 1.096], [0.032, 1.454, 3.186], [2.103, 2.971, 3.226], [2.109, 4.423, 1.104], [-0.002, 0.159, 5.397], [0.028, 1.452, 7.61], [2.105, 2.967, 7.552], [2.106, 4.393, 5.39], [0.004, 5.882, 1.11], [0.02, 7.328, 3.218], [2.104, 8.794, 3.076], [2.109, 10.353, 1.051], [0.105, 5.99, 5.41], [0.014, 7.335, 7.601], [2.106, 8.807, 7.647], [2.105, 10.326, 5.359], [4.202, 11.834, 1.142], [4.175, 1.462, 3.207], [6.311, 2.849, 3.081], [6.305, 4.435, 1.076], [4.209, 0.158, 5.409], [4.181, 1.453, 7.616], [6.311, 2.865, 7.651], [6.311, 4.379, 5.363], [4.203, 5.902, 1.037], [4.19, 7.325, 3.17], [6.313, 8.758, 3.087], [6.306, 10.35, 1.061], [4.105, 5.996, 5.381], [4.194, 7.329, 7.588], [6.309, 8.789, 7.635], [6.31, 10.323, 5.353], [0.013, 11.82, 9.689], [0.027, 1.448, 11.772], [2.104, 2.962, 11.802], [2.104, 4.394, 9.679], [-0.002, 0.148, 13.988], [0.031, 1.47, 16.2], [2.1, 3.005, 16.143], [2.105, 4.39, 13.958], [0.006, 5.847, 9.688], [0.013, 7.328, 11.78], [2.106, 8.797, 11.698], [2.105, 10.345, 9.677], [0.105, 5.979, 13.974], [0.018, 7.355, 16.161], [2.102, 8.833, 16.281], [2.104, 10.323, 13.976], [4.196, 11.819, 9.689], [4.18, 1.449, 11.765], [6.31, 2.859, 11.699], [6.31, 4.404, 9.678], [4.208, 0.148, 13.975], [4.174, 1.483, 16.174], [6.312, 2.878, 16.282], [6.31, 4.375, 13.983], [4.201, 5.849, 9.688], [4.194, 7.322, 11.792], [6.309, 8.781, 11.714], [6.31, 10.345, 9.678], [4.104, 5.985, 14.003], [4.19, 7.355, 16.209], [6.312, 8.799, 16.276], [6.309, 10.321, 13.986], [8.417, -0.018, 18.47], [8.402, 1.578, 20.553], [2.121, 3.093, 20.53], [2.105, 4.436, 18.285], [8.369, 11.963, 22.698], [8.407, 1.562, 24.85], [2.118, 3.083, 24.833], [2.205, 4.607, 22.687], [8.415, 5.932, 18.45], [8.398, 7.52, 20.524], [2.126, 9.004, 20.553], [2.106, 10.37, 18.327], [0.002, 6.038, 22.684], [8.404, 7.501, 24.854], [2.125, 8.983, 24.851], [2.1, 10.477, 22.709], [4.202, -0.019, 18.421], [4.218, 1.54, 20.52], [6.291, 3.122, 20.544], [6.307, 4.446, 18.305], [4.245, 11.958, 22.686], [4.211, 1.533, 24.853], [6.293, 3.089, 24.845], [6.208, 4.613, 22.706], [4.202, 5.931, 18.51], [4.218, 7.433, 20.672], [6.284, 9.055, 20.593], [6.306, 10.368, 18.323], [4.205, 6.036, 22.712], [4.214, 7.415, 24.762], [6.287, 9.018, 24.807], [6.308, 10.476, 22.711], [8.409, 0.084, 27.033], [8.408, 1.554, 29.218], [2.118, 3.079, 29.225], [2.103, 4.519, 27.031], [8.369, 11.984, 31.394], [8.401, 1.496, 33.594], [2.127, 2.961, 33.406], [2.204, 4.612, 31.367], [8.407, 6.049, 27.034], [8.404, 7.498, 29.215], [2.124, 8.985, 29.214], [2.113, 10.44, 27.032], [0.002, 6.052, 31.398], [8.396, 7.42, 33.62], [2.118, 8.861, 33.379], [2.1, 10.489, 31.353], [4.209, 0.085, 27.034], [4.211, 1.526, 29.217], [6.295, 3.085, 29.212], [6.308, 4.521, 27.031], [4.248, 11.975, 31.404], [4.221, 1.448, 33.627], [6.288, 2.992, 33.391], [6.21, 4.619, 31.346], [4.21, 6.053, 27.03], [4.214, 7.413, 29.298], [6.287, 9.019, 29.253], [6.299, 10.433, 27.03], [4.206, 6.047, 31.36], [4.224, 7.333, 33.447], [6.296, 8.914, 33.341], [6.31, 10.484, 31.349]]}, "run_times": ["r²SCAN+rVV10 relaxation of a strained layer in VASP, 2 runs (32 atoms): 1,560 to 3,178 s each on 16 vCPUs (AMD EPYC).", "r²SCAN and HSE06 levels of a strained layer in VASP, 2 runs (32 atoms): 1,391 to 2,280 s each on 16 vCPUs (AMD EPYC).", "r²SCAN levels of a strained layer, without and with spin–orbit coupling, in VASP, 2 runs (32 atoms): 562 to 924 s each on 16 vCPUs (AMD EPYC).", "r²SCAN relaxation of the superlattice in VASP (128 atoms): 2,866 s on 60 vCPUs (AMD EPYC)."]}